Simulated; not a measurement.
{"step": "Al(CH3)3* + TiI4* → Al(CH3)3I* + TiI3*", "face": "γ-TiAl(110)", "about": "Part of a network of reactions for the thermal atomic layer deposition of TiAl on itself. The slab was cut from the crystal at rev-vdW-DF2's lattice (a = 2.808, c = 4.064 Å), and is 8.4 Å thick, with its lowest 57% of atoms held and Al outermost. Its indices are those of the usual four-atom cell, whose a is √2 times that one. In rev-vdW-DF2 it had the lowest surface energy, by only 1 to 3%, of 8 endings of 5 low-index faces that aren't polar, each in its smallest cell, at chemical potentials midway between those of the film's equilibria with its two neighbouring solids. In rev-vdW-DF2's tests of this slab with Cl, CO and an adatom, a finer k-mesh than the energies' moved an energy of adsorption by up to 0.02 eV (1.3%), a wider cell (where the site was the same) by 0.02 eV (1.4%), and more held layers by 0.09 eV (6.0%), where the percentages are of those energies' mean size. The film is taken to be this form of the crystal, though it may grow in another, or be amorphous. The clean slab has no moment in rev-vdW-DF2, but r²SCAN+rVV10 has a magnetic state that is 5 meV an atom lower, which isn't used.", "method": "Plane-wave PAW DFT in our DFT code. rev-vdW-DF2 made the structures and vibrations, from starts that learned potentials proposed, and r²SCAN+rVV10, optB88-vdW and RPBE are single points on those structures. optB88-vdW is close kin to rev-vdW-DF2, so their agreement shows little, and RPBE has no dispersion, so it binds large fragments too weakly. A star marks what is adsorbed. Each fragment is alone in its cell on a clean face, where a film that grows is crowded and rough. Energies are electronic, with no zero-point energy unless they say so. The slab is Al48Ti36, with its lowest 48 atoms held, in a cell of 1.37 nm² by 27.5 Å, with a dipole correction. Its k-mesh is 2×2 shifted for structures and 3×3 for energies, which are extrapolated from a Gaussian smearing of 0.2 eV. Each energy had a search for lower electronic states. rev-vdW-DF2's also tested for a magnet, and the other methods have spin only where it found one. Wavenumbers are with the slab held still, so by the reduced mass the stretch of a bond to one of its atoms is too low, by up to about half where that atom is much the lighter. Reactants and products are each at their lowest found, and apart, from runs that aren't among those timed here. For a metal complex that any cycle doses, a whole silane, H2, O2, O3 and N2O, that is only among the forms in which it lands from the gas. Atoms count as bonded within 1.22 times the sum of their covalent radii plus 0.1 Å, and hollows of different stacking aren't told apart.", "search": "The learned potential PET-MAD began 36 scans and 80 guesses with the bonds half made, and refined the lowest, which it also tried at 24 other places. Another learned potential climbed from 32 copies of the lowest tops. DFT tried 1 of the lowest paths, and a lower one may exist. Moves between sites and conformers are taken to be faster than the step. One calculator jumped between all these structures, which is the likely cause of any warning on its trajectory's energy.", "known_errors": ["Against 15 barriers of small molecules on Ru, Rh, Ir and NiAl, derived from measurements (three are those of functionals that match molecular beams, one of them RPBE), the mean absolute error was 0.41 eV (46% of the mean size) in rev-vdW-DF2, 0.50 (55%) in r²SCAN+rVV10, 0.35 (39%) in optB88-vdW and 0.16 (18%) in RPBE. On average rev-vdW-DF2 put the 7 from the gas 0.56 eV (77%) too low, the 5 splittings on the surface 0.29 eV (31%) too low and the 3 recombinations 0.28 eV (22%) too high. In rev-vdW-DF2, 29 differences between them of over 0.2 eV (0.87 on average) were 58% off, and 86% had the right sign. So rev-vdW-DF2 missed our pass mark (0.2 eV and 25%, with differences under 50% off and 85% right in sign). RPBE met it. Trends between faces are barely tested. No measured case had a halogen, a precursor or a large ligand, or was on Mo or a silicide.", "In all 26 whole reactions that were checked against tabulated enthalpies (of metal halides, carbonyls and RuO₄), all four methods put the way from the gaseous precursor to the film too far uphill, by a mean 1.6 to 1.9 eV a molecule (47% to 57% of the mean size). Their spread doesn't show this error, and how it's shared among the steps is unknown.", "A random 162 steps were searched again on PET-MAD alone, about three times as hard and from another seed. In rev-vdW-DF2 its top was over 0.1 eV lower (about 14% of a typical barrier) in 24, and that much higher in 11. Only 10 of the lower ones were converged saddles that lead to the products, and those were at most 0.5 eV lower.", "As a test of the program alone, VASP made r²SCAN+rVV10 single points on the same structures for 1099 steps of smaller fragments without spin. Its barriers differed from our DFT code's by a mean 0.004 eV (0.6% of their mean size), and by at most 0.03."], "outcome": "The top is a saddle that was converged on DFT's forces, with a negative curvature along its mode. DFT relaxations from its two sides gave the structures before and after it. Those could stop at 0.05 eV/Å, so either may be a shelf and no true minimum. It's the highest point of a path of several stages, not all of which DFT followed.", "top_above_the_reactants_eV": {"rev-vdW-DF2": -0.72, "r²SCAN+rVV10": -0.61, "optB88-vdW": -0.76, "RPBE": -0.37, "range": "0.39 eV, 63% of their mean size (0.15 eV without RPBE)"}, "reaction_energy_eV": {"rev-vdW-DF2": -1.13, "r²SCAN+rVV10": -1.13, "optB88-vdW": -1.12, "RPBE": -1.01, "range": "0.12 eV, 11% of their mean size (0.01 eV without RPBE)", "signs": "agree"}, "rates": {"about": "By transition-state theory, at kT/h over the highest in free energy of the top and the two sides, with no tunnelling, diffusion or count of equivalent paths. Where two fragments meet, a constant is per site, and is to be multiplied by both coverages. The adsorbate's atoms vibrate harmonically on a rigid slab, with imaginary modes and those under 50 cm⁻¹ raised to that, which understates the entropy of what is loosely bound.", "°C": [200, 300, 400], "forward": "In every method its free energy only falls, so it's at the theory's ceiling of kT/h, about 1e13 per s.", "backward": {"rev-vdW-DF2_zero_point_change_to_the_top_eV": -0.04, "rev-vdW-DF2_prefactor_over_the_top_at_300_°C_per_s": "1.1e+13", "log10_rate_constant_per_s": {"rev-vdW-DF2": [0.8, 3.0, 4.5], "r²SCAN+rVV10": [0.8, 2.9, 4.5], "optB88-vdW": [0.9, 3.1, 4.6], "RPBE": [2.1, 4.0, 5.4], "range": [1.3, 1.1, 0.9], "range_without_RPBE": [0.1, 0.2, 0.1]}}}, "in_rev-vdW-DF2": {"apart": {"Al(CH3)3*": "Al to 4 Al and 1 Ti; C to 1 Al (×2)", "TiI4*": "I to 1 Al (×3)", "Al(CH3)3I*": "C to 1 Al; I to 1 Al", "TiI3*": "Ti to 4 Al and 1 Ti; I to 1 Al (×3)"}, "along_the_path": {"before": {"eV_against_the_top_on_the_structures_mesh": -0.34, "parting_Ti14–I16_Å": 2.93, "forming_Al1–I16_Å": 3.15, "bonded": "Ti to 4 Al and 1 Ti; I to 1 Al (×4)"}, "top": {"eV_against_the_top_on_the_structures_mesh": 0.0, "parting_Ti14–I16_Å": 4.52, "forming_Al1–I16_Å": 2.98, "bonded": "Ti to 4 Al and 1 Ti; I to 1 Al (×3); I to 2 Al"}, "after": {"eV_against_the_top_on_the_structures_mesh": -0.5, "parting_Ti14–I16_Å": 6.33, "forming_Al1–I16_Å": 2.93, "bonded": "Ti to 4 Al and 1 Ti; I to 2 Al; I to 1 Al (×3)"}}, "at_the_top": {"bonds_to_the_slab_Å": {"Ti14–Ti(s)": [2.7], "Ti14–Al(s)": [2.83, 2.94, 2.94, 3.02], "I15–Al(s)": [2.77], "I16–Al(s)": [2.93, 3.18], "I17–Al(s)": [2.73], "I18–Al(s)": [2.98]}, "own_bonds_Å": {"Al1–C2": 1.97, "Al1–C6": 1.99, "Al1–C10": 1.99, "Ti14–I15": 2.77, "Al1–I16": 2.98, "Ti14–I17": 2.86, "Ti14–I18": 2.7}, "bader_charge_e": -1.43, "bader_charges_e": {"Al1": 2.24, "C2": -0.71, "C6": -0.7, "C10": -0.69, "Ti14": 1.04, "I15": -0.61, "I16": -0.63, "I17": -0.62, "I18": -0.54}, "work_function_eV": {"clean": 4.29, "with_it": 4.94}, "d_band_centre_of_the_bonded_atoms_when_clean_eV": 1.13, "moment_of_the_cell_μB": 0.33, "largest_move_of_a_slab_atom_Å": 0.17, "wavenumbers_cm-1": "15i 21 24 30 35 44 46 48 52 55 62 70 81 84 94 96 97 98 104 115 117 165 169 175 177 208 236 499 538 559 568 605 625 666 705 723 1139 1161 1179 1373 1387 1394 1396 1402 1406 2871 2889 2920 2937 2958 2971 2978 2984 3005", "structure_Å": "Al1 0.00 0.00 4.01; C2 -0.16 0.89 5.76; H3 0.64 1.64 5.93; H4 -0.08 0.15 6.58; H5 -1.12 1.41 5.89; C6 -1.57 -0.96 3.27; H7 -1.91 -1.77 3.94; H8 -1.31 -1.43 2.31; H9 -2.44 -0.30 3.11; C10 1.78 -0.66 3.43; H11 1.75 -1.73 3.16; H12 2.19 -0.12 2.54; H13 2.55 -0.54 4.21; Ti14 3.76 4.36 1.51; I15 1.83 5.84 2.84; I16 -0.25 2.48 2.39; I17 5.71 6.00 2.81; I18 4.70 2.15 2.73; Ti(s) 3.65 4.26 -1.19; Al(s) 5.85 5.64 0.10; Al(s) 1.54 5.66 0.10; Al(s) 5.81 2.85 0.04; Al(s) 1.55 2.86 0.11; Al(s) -2.37 2.83 0.05"}}, "notes": ["TiI4* is taken as it lands from the gas, with no full bond from its Ti to the slab. A form with one may be much lower, and may be the one in which it lands on another face.", "In rev-vdW-DF2, r²SCAN+rVV10, optB88-vdW, RPBE the top lies below the reactants or the products, so the barrier is only the rise to the higher of those."], "doubts": ["Some of these results are doubtful; see the notes after them."], "notes_on_the_results": {"doubts": ["TiI4* has a moment, but r²SCAN+rVV10 would make the whole slab a magnet. So that method ran without spin, and its energy includes rev-vdW-DF2's change with spin, of -0.06 eV.", "TiI4* has a moment in RPBE that differs from rev-vdW-DF2's by over 2 μB, so that energy may include the slab's own magnetism.", "The top has a moment, but r²SCAN+rVV10 would make the whole slab a magnet. So that method ran without spin, and its energy includes rev-vdW-DF2's change with spin, of -0.01 eV.", "The top has a moment in RPBE that differs from rev-vdW-DF2's by over 2 μB, so that energy may include the slab's own magnetism."]}, "run_times": ["a search for a fragment's poses with the learned potential PET-MAD (97 atoms): 925 s on 16 vCPUs (Intel Xeon).", "a search for a step's saddles with the learned potential PET-MAD (102 atoms): 3,720 s on 16 vCPUs (AMD EPYC).", "rev-vdW-DF2 search for a saddle and its ends in our DFT code, with the learned potential PET-MAD choosing the steps (102 atoms): 5,458 s on 16 vCPUs (AMD EPYC).", "rev-vdW-DF2 relaxation of a slab in our DFT code (84 atoms): 24 s on 16 vCPUs (AMD EPYC).", "rev-vdW-DF2 single point on a slab in our DFT code, with a search for lower electronic states, 3 runs (84 to 102 atoms): 22 to 315 s each on 16 vCPUs (AMD EPYC, Intel Xeon).", "r²SCAN+rVV10 single point on a slab in our DFT code, with a search for lower electronic states, 2 runs (84 to 102 atoms): 122 to 383 s each on 16 vCPUs (AMD EPYC, Intel Xeon).", "optB88-vdW single point on a slab in our DFT code, with a search for lower electronic states (84 atoms): 37 s on 16 vCPUs (AMD EPYC).", "RPBE single point on a slab in our DFT code, with a search for lower electronic states (84 atoms): 27 s on 16 vCPUs (AMD EPYC).", "searches for saddles and their ends with a learned potential, and not DFT (102 atoms): 25 s on one shared H100.", "rev-vdW-DF2 single point on a slab in our DFT code, with a search for lower electronic states (102 atoms): 632 s on 32 vCPUs (Intel Xeon).", "optB88-vdW single point on a slab in our DFT code, with a search for lower electronic states (102 atoms): 342 s on 32 vCPUs (Intel Xeon).", "RPBE single point on a slab in our DFT code, with a search for lower electronic states (102 atoms): 425 s on 32 vCPUs (AMD EPYC).", "rev-vdW-DF2 force constants of an adsorbate by finite differences in our DFT code, 3 runs (102 atoms): 2,834 to 3,668 s each on 16 vCPUs (Intel Xeon)."]}